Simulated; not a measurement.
{"formula": "MnV3O8", "space_group": "C2", "property": "orbital make-up of the electronic states", "method": {"name": "r²SCAN+U (U = 1.7 eV on Mn and 1 eV on V), with Löwdin's projections of the states", "program": "our DFT code", "known_error": "In our tests on eleven compounds of Cr to Ni, VASP's U, which acts on other orbitals than our DFT code's, gave the d states 1 to 9 points more of the valence edge, in one made the lowest empty state another band's, and moved the d states' centre up by up to 0.4 eV and the anion's p down by up to 0.6 in the five where those were compared, while another choice of orbitals often changes a share by 10 to 60% of itself."}, "notes": ["Our DFT code projects the states on free atoms' orbitals, made orthogonal by Löwdin's method, and our own script averages over energy, so counts and shares are approximate.", "A shell's centre is the mean energy of the middle 80% of its filled states, over all its element's atoms, and its marks are the means around their 10% and 90% points. Its count includes its share of the bonds, so a formally empty shell has one too.", "What a shell has below the lowest energy that is counted, as in the 2s bands of N, O and F, is left out, so its count can be short.", "Energies are from the valence-band top, and states are counted down to −12 eV. A shell may have gaps between its marks, so its centre is a mean and needn't be a level. Weight in a distant band can pull a mark far out, and the centre too.", "The U lowers the filled states of the shell that it acts on and raises the empty ones, so these figures depend on its size.", "The shares of the highest filled and the lowest empty state are means over any states that are degenerate with them. Those within 0.3 eV can differ, since a flatter band nearby can outweigh that state.", "The rest of the states lies in shells that aren't named, such as most elements' outer s, or in no orbital, as between the atoms. Most metals' empty p shells aren't projected on, so their neighbours' counts and shares take in part of that weight.", "The remaining notes are on the crystal's structure and ground state.", "In our tests on oxides, the gap in r²SCAN with a U missed measured ones by 0.5 eV on average, and was about as often too wide as too narrow.", "r²SCAN+U can choose the wrong magnetic order, or give one to a crystal that really has none."], "caution": "The crystal's structure or ground state is in some doubt; see the notes after the results.", "values": {"filled_shells": {"Mn 3d": {"electrons_per_atom": 5.1, "centre_eV": -2.97, "lower_mark_eV": -5.7, "upper_mark_eV": -1.4}, "V 3d": {"electrons_per_atom": 2.9, "centre_eV": -5.02, "lower_mark_eV": -6.2, "upper_mark_eV": -1.6}, "O 2p": {"electrons_per_atom": 4.8, "centre_eV": -4.34, "lower_mark_eV": -6.1, "upper_mark_eV": -2.5}}, "shares_within_0.3_eV_of_the_valence_band_top_percent": {"V 3d": 70, "O 2p": 26, "Mn 3d": 1, "the rest": 3}, "shares_within_0.3_eV_of_the_conduction_band_bottom_percent": {"V 3d": 74, "O 2p": 23, "Mn 3d": 1, "the rest": 3}, "shares_of_the_highest_filled_state_percent": {"V 3d": 67, "O 2p": 30, "Mn 3d": 1, "the rest": 2}, "shares_of_the_lowest_empty_state_percent": {"V 3d": 74, "O 2p": 22, "Mn 3d": 1, "the rest": 2}}, "structure": {"cell": {"a": 8.254, "b": 8.232, "c": 8.087, "beta": 90}, "sites": [["Mn", "2a", 0, 0, 0], ["V", "2b", 0, 0.4555, 0.5], ["V", "4c", 0.2276, 0.7291, 0.2575], ["O", "4c", 0.1017, 0.8637, 0.1757], ["O", "4c", 0.115, 0.5816, 0.3696], ["O", "4c", 0.1384, 0.3282, 0.604], ["O", "4c", 0.1661, 0.1381, 0.8895]], "relaxed_in": "r²SCAN+U (U = 1.7 eV on Mn and 1 eV on V)", "starting_structure": "a calculated one from the Materials Project"}, "ground_state": {"method": "r²SCAN+U", "program": "our DFT code", "energy_above_hull_meV_per_atom": 90, "magnetic_order": "antiferromagnetic"}, "notes_on_the_results": {"notes": ["The remaining notes are on the crystal's structure and ground state.", "The crystal's relaxation began in space group P1 with 12 atoms in the primitive cell, and ended within 0.03 Å of the higher symmetry of space group C2.", "Another structure of this formula, one from the Materials Project in space group Cm, lies 43 meV per atom below the crystal.", "The electrons with a U may settle in several states, and this is the lowest that a search found in this cell."]}, "run_times": {"this_property": ["Our DFT code, r²SCAN+U single point with density of states (24 atoms, 4×4×4 k-mesh, 7×7×7 k-mesh for the density of states, spin-polarised): 6.6 min on 16 vCPUs (AMD EPYC)."]}}